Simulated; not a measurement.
{"formula": "La4Al3Si", "space_group": "Pmm2", "property": "magnetic ground state among collinear orders", "method": {"name": "r²SCAN", "program": "dft", "known_error": "On metals with no moment on V to Ni or in an f shell in our tests, it told rightly whether a magnet has a net moment or is an antiferromagnet in 4 of 7, gave moments to 7 of 18 that have no magnetic order, and made weak magnets' moments several times too large. Its competing phases and elements may have used any of our builds. Put on one zero, their energies agreed within 0.13 meV per atom in nine of ten, but about one magnetic run in fifty ended in another state."}, "notes": ["The moments are spins alone, and a site's is that within a sphere whose radius is about 0.4 of its atom's shortest bond.", "A label such as La1 counts that element's sites, in the structure's order.", "r²SCAN can give a metal moments that are too large, or that the real one lacks, and can choose the wrong order."], "caution": "Some of these results are doubtful; see the notes after them.", "values": {"magnetic_order": "antiferromagnetic", "kind_of_order_is_decided_in_this_method": true, "net_moment_μB_per_formula_unit": 0.0, "site_moments_μB": {"La1": [0.17, -0.17], "La2": [0.05, -0.05], "La3": [0.09, -0.09], "La4": [0.18, -0.18]}, "list_of_orders": [{"order": "the ground state's order (spins opposed in none of the La1–La1 pairs at 4.64 Å and all of the La1–La4 pairs at 9.75 Å)", "energy_meV_per_magnetic_atom": -3.7}, {"order": "spins opposed in none of the La1–La1 pairs at 4.64 Å and half of the La1–La4 pairs at 9.75 Å (0.2 μB on only 3/4 of the La)", "energy_meV_per_magnetic_atom": -1.2}, {"order": "parallel spins (0.2 μB on only half of the La)", "energy_meV_per_magnetic_atom": 0}]}, "structure": {"cell": {"a": 4.249, "b": 4.643, "c": 11.692}, "sites": [["La", "1a", 0, 0, 0], ["La", "1b", 0, 0.5, 0.4991], ["La", "1c", 0.5, 0, 0.278], ["La", "1d", 0.5, 0.5, 0.7889], ["Al", "1a", 0, 0, 0.709], ["Al", "1b", 0, 0.5, 0.2012], ["Al", "1c", 0.5, 0, 0.5755], ["Si", "1d", 0.5, 0.5, 0.0737]], "relaxed_in": "r²SCAN", "starting_structure": "a calculated one from the Alexandria database"}, "ground_state": {"method": "r²SCAN", "program": "dft", "energy_above_hull_meV_per_atom": 33}, "notes_on_the_results": {"notes": ["By their coarse meshes of k-points, the list's energies can be several meV off.", "Spins are parallel out to 9.68 Å, and opposed in half of the La1–La4 pairs at 9.75 Å and in none of the La1–La1 pairs at 10.21 Å. The spins form (001) layers 2.5 to 9.2 Å apart, two up and two down.", "This is the lowest state found from 11 collinear starts. The list's distances and energies, per magnetic atom, are from rougher runs with fewer k-points, on the structure relaxed from parallel spins. With the full k-points, and relaxed only where that promised a gain, this state lies 5.4 meV per magnetic atom below parallel spins. Relaxing this order promised next to no gain, so its structure is the one to which the parallel start relaxed. The list leaves out further states, from +8.6 up. The atoms that count as magnetic here are half of the La."]}}